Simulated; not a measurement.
{"formula": "C20H15FN2O2", "space_group": "P-1", "property": "electric field gradients and quadrupole couplings", "method": {"name": "r²SCAN+rVV10", "program": "dft", "known_error": "In our tests on 74 crystals, 83 quadrupole couplings of various elements lay typically 10% from the measured ones, and within 25% four times in five, though small ones can be far off."}, "notes": ["The gradients are for atoms at rest. Vzz is the tensor's principal value of largest size. A coupling is the size of eQVzz/h, for the isotope's tabulated quadrupole moment Q (Stone, IAEA, INDC(NDS)-0833, 2021). A site's number counts its element's sites in the structure's order.", "Our tests had no ²H, and no ¹⁴N in a molecule. Where water or a CH₃, NH₃ or NH₄ group turns, a measured coupling is an average, and can be far smaller.", "The remaining notes are on the crystal's structure and ground state.", "In a crystal of molecules, the gap in r²SCAN+rVV10 was typically 35 to 45% narrower than by G₀W₀ in our tests."], "caution": "Some of these results are doubtful; see the notes after them.", "values": {"sites": {"C1": {"Vzz_1e21_V_per_m2": -3.22, "asymmetry": 0.5}, "C2": {"Vzz_1e21_V_per_m2": 2.66, "asymmetry": 0.24}, "C3": {"Vzz_1e21_V_per_m2": 2.9, "asymmetry": 0.2}, "C4": {"Vzz_1e21_V_per_m2": 0.82, "asymmetry": 0.26}, "C5": {"Vzz_1e21_V_per_m2": 2.7, "asymmetry": 0.03}, "C6": {"Vzz_1e21_V_per_m2": 3.86, "asymmetry": 0.44}, "C7": {"Vzz_1e21_V_per_m2": -3.42, "asymmetry": 0.61}, "C8": {"Vzz_1e21_V_per_m2": 2.84, "asymmetry": 0.23}, "C9": {"Vzz_1e21_V_per_m2": 2.21, "asymmetry": 0.37}, "C10": {"Vzz_1e21_V_per_m2": -1.72, "asymmetry": 0.84}, "C11": {"Vzz_1e21_V_per_m2": 2.08, "asymmetry": 0.3}, "C12": {"Vzz_1e21_V_per_m2": -3.59, "asymmetry": 0.37}, "C13": {"Vzz_1e21_V_per_m2": 3.31, "asymmetry": 0.21}, "C14": {"Vzz_1e21_V_per_m2": 2.23, "asymmetry": 0.46}, "C15": {"Vzz_1e21_V_per_m2": 2.76, "asymmetry": 0.29}, "C16": {"Vzz_1e21_V_per_m2": -4.4, "asymmetry": 0.89}, "C17": {"Vzz_1e21_V_per_m2": 2.93, "asymmetry": 0.19}, "C18": {"Vzz_1e21_V_per_m2": 2.17, "asymmetry": 0.3}, "C19": {"Vzz_1e21_V_per_m2": 2.84, "asymmetry": 0.12}, "C20": {"Vzz_1e21_V_per_m2": 2.16, "asymmetry": 0.2}, "H1": {"Vzz_1e21_V_per_m2": 2.89, "asymmetry": 0.05, "isotope": "2H", "quadrupole_coupling_size_MHz": 0.199, "highest_NQR_line_MHz": 0.152}, "H2": {"Vzz_1e21_V_per_m2": 2.83, "asymmetry": 0.04, "isotope": "2H", "quadrupole_coupling_size_MHz": 0.195, "highest_NQR_line_MHz": 0.149}, "H3": {"Vzz_1e21_V_per_m2": 2.86, "asymmetry": 0.08, "isotope": "2H", "quadrupole_coupling_size_MHz": 0.198, "highest_NQR_line_MHz": 0.152}, "H4": {"Vzz_1e21_V_per_m2": 2.89, "asymmetry": 0.06, "isotope": "2H", "quadrupole_coupling_size_MHz": 0.2, "highest_NQR_line_MHz": 0.153}, "H5": {"Vzz_1e21_V_per_m2": 2.78, "asymmetry": 0.03, "isotope": "2H", "quadrupole_coupling_size_MHz": 0.192, "highest_NQR_line_MHz": 0.145}, "H6": {"Vzz_1e21_V_per_m2": 2.79, "asymmetry": 0.03, "isotope": "2H", "quadrupole_coupling_size_MHz": 0.193, "highest_NQR_line_MHz": 0.146}, "H7": {"Vzz_1e21_V_per_m2": 2.53, "asymmetry": 0.08, "isotope": "2H", "quadrupole_coupling_size_MHz": 0.175, "highest_NQR_line_MHz": 0.135}, "H8": {"Vzz_1e21_V_per_m2": 2.93, "asymmetry": 0.06, "isotope": "2H", "quadrupole_coupling_size_MHz": 0.202, "highest_NQR_line_MHz": 0.155}, "H9": {"Vzz_1e21_V_per_m2": 2.85, "asymmetry": 0.04, "isotope": "2H", "quadrupole_coupling_size_MHz": 0.197, "highest_NQR_line_MHz": 0.15}, "H10": {"Vzz_1e21_V_per_m2": 2.91, "asymmetry": 0.07, "isotope": "2H", "quadrupole_coupling_size_MHz": 0.201, "highest_NQR_line_MHz": 0.154}, "H11": {"Vzz_1e21_V_per_m2": 2.56, "asymmetry": 0.08, "isotope": "2H", "quadrupole_coupling_size_MHz": 0.177, "highest_NQR_line_MHz": 0.137}, "H12": {"Vzz_1e21_V_per_m2": 2.94, "asymmetry": 0.07, "isotope": "2H", "quadrupole_coupling_size_MHz": 0.203, "highest_NQR_line_MHz": 0.156}, "H13": {"Vzz_1e21_V_per_m2": 2.89, "asymmetry": 0.06, "isotope": "2H", "quadrupole_coupling_size_MHz": 0.2, "highest_NQR_line_MHz": 0.153}, "H14": {"Vzz_1e21_V_per_m2": 2.84, "asymmetry": 0.09, "isotope": "2H", "quadrupole_coupling_size_MHz": 0.196, "highest_NQR_line_MHz": 0.152}, "H15": {"Vzz_1e21_V_per_m2": 2.88, "asymmetry": 0.07, "isotope": "2H", "quadrupole_coupling_size_MHz": 0.199, "highest_NQR_line_MHz": 0.153}, "O1": {"Vzz_1e21_V_per_m2": 13.3, "asymmetry": 0.15, "isotope": "17O", "quadrupole_coupling_size_MHz": 8.22, "highest_NQR_line_MHz": 2.45}, "O2": {"Vzz_1e21_V_per_m2": 17.9, "asymmetry": 0.7, "isotope": "17O", "quadrupole_coupling_size_MHz": 11.1, "highest_NQR_line_MHz": 3.07}, "N1": {"Vzz_1e21_V_per_m2": -9.47, "asymmetry": 0.48, "Vzz_axis": "at 38° to its shortest bond (to C)", "isotope": "14N", "quadrupole_coupling_size_MHz": 4.68, "highest_NQR_line_MHz": 4.07}, "N2": {"Vzz_1e21_V_per_m2": -8.77, "asymmetry": 0.6, "Vzz_axis": "at 38° to its shortest bond (to C)", "isotope": "14N", "quadrupole_coupling_size_MHz": 4.34, "highest_NQR_line_MHz": 3.9}, "F": {"Vzz_1e21_V_per_m2": 26.9, "asymmetry": 0.17}}}, "structure": {"cell": {"a": 7.17, "b": 7.246, "c": 15.937, "alpha": 80.13, "beta": 78.11, "gamma": 67.36}, "sites": [["C", "2i", -0.0029, 0.2202, 0.0353], ["C", "2i", 0.0691, 0.6124, 0.6608], ["C", "2i", 0.0925, 0.5312, 0.7444], ["C", "2i", 0.0963, 0.1765, 0.5644], ["C", "2i", 0.1548, 0.0237, 0.7163], ["C", "2i", 0.1851, 0.26, 0.9946], ["C", "2i", 0.2036, 0.8751, 0.8654], ["C", "2i", 0.2377, 0.6268, 0.6005], ["C", "2i", 0.2261, 0.0953, 0.6344], ["C", "2i", 0.2795, 0.9481, 0.7804], ["C", "2i", 0.2861, 0.462, 0.7709], ["C", "2i", 0.3199, 0.3752, 0.8564], ["C", "2i", 0.3253, 0.6626, 0.1801], ["C", "2i", 0.3491, 0.5859, 0.2636], ["C", "2i", 0.4272, 0.5624, 0.625], ["C", "2i", 0.4265, 0.0875, 0.62], ["C", "2i", 0.4569, 0.4796, 0.7103], ["C", "2i", 0.4448, 0.9882, 0.3184], ["C", "2i", 0.4813, 0.9413, 0.7627], ["C", "2i", 0.509, 0.3175, 0.8808], ["H", "2i", 0.0376, 0.4795, 0.2094], ["H", "2i", 0.0557, 0.8289, 0.4123], ["H", "2i", -0.0007, 0.0271, 0.7306], ["H", "2i", 0.0807, 0.3345, 0.3587], ["H", "2i", 0.0801, 0.3327, 0.542], ["H", "2i", 0.1649, 0.0902, 0.5088], ["H", "2i", 0.2153, 0.3553, 0.0327], ["H", "2i", 0.2182, 0.6907, 0.5349], ["H", "2i", 0.1791, 0.7092, 0.1582], ["H", "2i", 0.2207, 0.5717, 0.3102], ["H", "2i", 0.3148, 0.1163, 0.9916], ["H", "2i", 0.2904, 0.9887, 0.334], ["H", "2i", 0.4219, 0.1191, 0.1877], ["H", "2i", 0.4662, 0.7391, 0.0536], ["H", "2i", 0.4429, 0.4247, 0.421], ["O", "2i", 0.0179, 0.8535, 0.8808], ["O", "2i", 0.153, 0.3553, 0.9106], ["N", "2i", 0.1595, 0.7576, -0.0012], ["N", "2i", 0.2912, 0.8205, 0.9338], ["F", "2i", 0.5001, 0.8419, 0.4586]], "relaxed_in": "r²SCAN+rVV10", "starting_structure": "a measured one from the Crystallography Open Database"}, "ground_state": {"method": "r²SCAN+rVV10", "program": "dft", "energy_above_hull_meV_per_atom": 260, "magnetic_order": "none"}, "notes_on_the_results": {"notes": ["By Löwdin's projections, N1's p orbital along the axis of Vzz holds 1.55 electrons, and the two across it 1.11 each on average; N2's p orbital along the axis of Vzz holds 1.55 electrons, and the two across it 1.12 each on average. These counts move charge from anions to cations, so they compare only between sites with like neighbours, and to about 0.03 electron. In our tests such counts followed large changes of a gradient, but not always those of about 10%.", "Where the asymmetry is near 1, Vzz's sign and axis say little.", "The remaining notes are on the crystal's structure and ground state.", "Its volume ends 8% smaller than in the measured structure from which it began. The calculation leaves out thermal and zero-point expansion."]}, "run_times": {"this_property": ["r²SCAN+rVV10 single point with electric field gradients (80 atoms, 60 k-points): 27 s on 16 vCPUs (AMD EPYC).", "r²SCAN+rVV10 single point (80 atoms, 60 k-points): 36 s on 16 vCPUs (AMD EPYC).", "Together these used 17 vCPU-minutes."]}}